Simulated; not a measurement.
{"conductor": "NiSi (MnP type)", "space_group": "Pnma (62)", "shape": "a free-standing (100) film with both faces ending in Si that, as cut, lies 0.87 Å above the next layer, of Ni", "atoms_in_the_bare_cut's_repeat": "Ni10Si10", "cover_on_the_upper_face": "H", "nominal_thickness_nm_at_r²SCAN's_lattice": 1.28, "series": ["The (100) films of NiSi (MnP type) with both faces ending in Si that, as cut, lies 0.87 Å above the next layer, of Ni, with H on the upper face", "Covers on the 1.28 nm (100) film of NiSi (MnP type) with both faces ending in Si that, as cut, lies 0.87 Å above the next layer, of Ni"], "about": "The ballistic conductance counts the channels that are open along the current, with the atoms at rest. It's the most that this perfect periodic structure could pass, with ideal contacts, and isn't a resistivity: a real line conducts far less once it's longer than a mean free path, and roughness can scatter its surface's states most.", "method": "Plane-wave PAW DFT in VASP, in r²SCAN, PBEsol and RPBE, at 450 eV, with the datasets H, Si and Ni, about 13 Å of vacuum and no dipole correction. The structure is r²SCAN's, and in PBEsol and RPBE it's scaled evenly to that method's own bulk volume, without being relaxed again. The self-consistent run, which gives the work function, has a Gaussian smearing of 0.06 eV, and k-points that span 60 Å or more. In its fixed potential we took the bands and their slopes at 126 k-points in r²SCAN. Our own script then continued each level linearly across its cell of that mesh, found the chemical potential at 300 K, and averaged the number of open channels over the electrons' energies. The bulk's values are calculated likewise, along the same direction. The nominal thickness is that of a layer that holds the conductor's atoms at the bulk's mean volume for an atom. The adsorption energy is over the bare film and half of a molecule of H2, at 0 K and with no zero-point energy, so a negative one binds. 1 fΩ m² is 10⁻¹⁵ Ω m², and one quantum is 77.5 µS.", "structure_found_by": "It's a flat cut through the crystal. It keeps r²SCAN's bulk lattice along its plane, in the shortest repeat. PBEsol relaxed all its atoms, both as cut and from a shaken start with no symmetry. The shaken one ended no lower, to within 7 meV, so r²SCAN then relaxed the other. Longer repeats and other packings weren't searched, so it needn't be the lowest form, and a real film might reconstruct or break up. One H atom in each repeat was then set on the upper face at 6 places in turn, and the whole film was shaken and relaxed in PBEsol. Those ended up to 0.51 eV apart, and r²SCAN relaxed the lowest, in any symmetry that it nearly had and that cost it no energy. It did the same for the next that was over 0.02 eV higher, and this is the lower of the two. Other coverages, other orders and starts beneath the face weren't tried. The cover has one atom in each repeat of the bare film, or 5.4 per nm². It's perfectly ordered, so it changes the bands but scatters nothing. Its atoms lie 3.3 Å apart, in rows that are 5.6 Å apart and run at 0° to [010] and 90° to [001]. r²SCAN's relaxation has 0.1 eV of smearing, and k-points that span 40 Å or more. With those it also tried a start with parallel moments and one with mixed signs. No moment of 0.1 μB stayed that lowers the cell by 3 meV, so the final runs start with no spin.", "tests": "Our sums gave free electrons' exact conductance within 1% in one, two and three dimensions, but they can miscount at a node or a small gap, usually upwards, unless the mesh there is very fine. Several metals' bulk conductances are within about 1% of those that a second code, our DFT code, gave by another method, and CoSi's and CuAl2's within 3%. A finer mesh moved most tested bulks' by at most about 1%. In seven films, of Cu, Ru, Mo, NiAl, MoP, CoSi and NbAs, a cutoff of 600 eV, 5 Å more vacuum, denser k-points or a finer mesh for the bands moved r²SCAN's conductance by at most 1.1%, its excess energy by 0.4% and its work function by 0.03 eV (0.7%). ", "lab_check": "The conductance hasn't been checked against measurements. The work functions missed our check, on 24 clean faces of ten elements, in films of 1.5 nm or more, against Derry, Kern and Worth's recommended values (as arXiv:1902.07811 quotes them). On average r²SCAN's were 0.28 eV (5.9%) off, PBEsol's 0.20 eV (4.2%) and RPBE's 0.41 eV (8.7%), mostly too low, where our mark was 5%. Their changes between faces were 38 to 43% off, against a mark of 35%, though about 89% had the right sign.", "results": {"r²SCAN": {"ballistic_conductance_along": {"[010]": {"in_quanta_of_2e2_over_h_per_nm_of_width": 6.87, "per_area_of_the_cross_section_per_fOhm_m2": 0.416, "the_bulk's_per_fOhm_m2": 0.566, "over_the_bulk's": 0.734, "over_the_bare_film's": 0.806, "quanta_with_the_chemical_potential_shifted_by_eV": {"-0.2": 8.6, "-0.1": 7.85, "+0.1": 8.45, "+0.2": 8.68}, "conductivity_over_the_bulk's_if_all_states_had_one_lifetime": 0.5}, "[001]": {"in_quanta_of_2e2_over_h_per_nm_of_width": 4.38, "per_area_of_the_cross_section_per_fOhm_m2": 0.265, "the_bulk's_per_fOhm_m2": 0.502, "over_the_bulk's": 0.528, "over_the_bare_film's": 0.694, "quanta_with_the_chemical_potential_shifted_by_eV": {"-0.2": 5.49, "-0.1": 5.43, "+0.1": 5.06, "+0.2": 6.61}, "conductivity_over_the_bulk's_if_all_states_had_one_lifetime": 0.331}}, "density_of_states_at_the_chemical_potential_per_eV_and_atom_of_the_conductor": 0.258, "the_bulk's_density_of_states": 0.248, "mean_of_the_two_faces'_work_functions_eV": 4.93, "adsorption_energy_eV_per_atom": -0.56}, "PBEsol": {"lengths_scaled_by": 0.9976, "ballistic_conductance_along": {"[010]": {"in_quanta_of_2e2_over_h_per_nm_of_width": 7.08, "per_area_of_the_cross_section_per_fOhm_m2": 0.43, "the_bulk's_per_fOhm_m2": 0.577, "over_the_bulk's": 0.744, "over_the_bare_film's": 0.809, "quanta_with_the_chemical_potential_shifted_by_eV": {"-0.2": 8.84, "-0.1": 8.04, "+0.1": 8.46, "+0.2": 8.77}, "conductivity_over_the_bulk's_if_all_states_had_one_lifetime": 0.499}, "[001]": {"in_quanta_of_2e2_over_h_per_nm_of_width": 4.6, "per_area_of_the_cross_section_per_fOhm_m2": 0.279, "the_bulk's_per_fOhm_m2": 0.511, "over_the_bulk's": 0.546, "over_the_bare_film's": 0.722, "quanta_with_the_chemical_potential_shifted_by_eV": {"-0.2": 5.56, "-0.1": 5.61, "+0.1": 5.27, "+0.2": 6.63}, "conductivity_over_the_bulk's_if_all_states_had_one_lifetime": 0.333}}, "density_of_states_at_the_chemical_potential_per_eV_and_atom_of_the_conductor": 0.284, "the_bulk's_density_of_states": 0.258, "mean_of_the_two_faces'_work_functions_eV": 4.9, "adsorption_energy_eV_per_atom": -0.67}, "RPBE": {"lengths_scaled_by": 1.0158, "ballistic_conductance_along": {"[010]": {"in_quanta_of_2e2_over_h_per_nm_of_width": 6.7, "per_area_of_the_cross_section_per_fOhm_m2": 0.399, "the_bulk's_per_fOhm_m2": 0.563, "over_the_bulk's": 0.709, "over_the_bare_film's": 0.773, "quanta_with_the_chemical_potential_shifted_by_eV": {"-0.2": 8.61, "-0.1": 7.83, "+0.1": 8.38, "+0.2": 8.38}, "conductivity_over_the_bulk's_if_all_states_had_one_lifetime": 0.461}, "[001]": {"in_quanta_of_2e2_over_h_per_nm_of_width": 4.23, "per_area_of_the_cross_section_per_fOhm_m2": 0.252, "the_bulk's_per_fOhm_m2": 0.49, "over_the_bulk's": 0.515, "over_the_bare_film's": 0.69, "quanta_with_the_chemical_potential_shifted_by_eV": {"-0.2": 4.98, "-0.1": 5.04, "+0.1": 5.07, "+0.2": 6.31}, "conductivity_over_the_bulk's_if_all_states_had_one_lifetime": 0.312}}, "density_of_states_at_the_chemical_potential_per_eV_and_atom_of_the_conductor": 0.296, "the_bulk's_density_of_states": 0.276, "mean_of_the_two_faces'_work_functions_eV": 4.75, "adsorption_energy_eV_per_atom": -0.28}}, "agreement_on_the_conductance_per_area": {"[010]": {"range_across_methods_as_percent_of_their_mean": 7, "it_is": "below the bulk's in every method"}, "[001]": {"range_across_methods_as_percent_of_their_mean": 10, "it_is": "below the bulk's in every method"}}, "inside_the_film": {"about": "In r²SCAN. The shares of the conductance along [010] weigh each state by its projections on the atoms' spheres, which favour d orbitals.", "layers": 20, "spacings_of_the_top_layers_in_the_bulk_and_here_A": [[0.876, 0.846], [0.08, 0.046], [0.876, 0.83]], "the_cover": {"atoms_per_nm2": 5.4, "height_over_the_conductor's_highest_atom_A": -0.26, "bonds_within_1.25_times_its_shortest_A": {"Ni": [1.66, 1.86, 1.86]}, "percent_of_the_conductance": 0.2}, "percent_of_the_conductance_by_layer_from_the_top": [["Si", 2.8], ["Ni", 7.3], ["Ni", 8.8], ["Si", 1.5], ["Si", 2.0], ["Ni", 6.7], ["Ni", 7.3], ["Si", 1.6], ["Si", 1.6], ["Ni", 6.8], ["Ni", 6.4], ["Si", 1.6], ["Si", 1.8], ["Ni", 7.9], ["Ni", 7.4], ["Si", 2.0], ["Si", 1.9], ["Ni", 9.7], ["Ni", 11.6], ["Si", 2.9]]}, "structure_in_r²SCAN": {"repeat_A": [[3.3378, 0.0, 0.0], [0.0, 5.5713, 0.0]], "currents'_directions": {"[010]": [1.0, 0.0, 0.0], "[001]": [0.0, 1.0, 0.0]}, "atoms_A": [["Si", 2.571, 5.051, 7.612], ["Ni", 2.571, 1.649, 8.425], ["Ni", 0.902, 3.77, 8.486], ["Si", 0.902, 0.458, 9.261], ["Si", 2.571, 3.211, 10.044], ["Ni", 2.571, 1.019, 10.956], ["Ni", 0.902, 4.517, 11.012], ["Si", 0.902, 2.314, 11.872], ["Si", 2.571, 5.074, 12.627], ["Ni", 2.571, 1.71, 13.478], ["Ni", 0.902, 3.795, 13.596], ["Si", 0.902, 0.424, 14.438], ["Si", 2.571, 3.192, 15.198], ["Ni", 2.571, 0.998, 16.031], ["Ni", 0.902, 4.482, 16.137], ["Si", 0.902, 2.267, 17.006], ["Si", 2.571, 5.099, 17.781], ["Ni", 2.571, 1.715, 18.61], ["Ni", 0.902, 3.819, 18.656], ["Si", 0.902, 0.393, 19.502], ["H", -0.767, 3.247, 19.245]]}, "run_times": ["r²SCAN relaxation of a bulk crystal, in VASP, 2 runs (8 atoms): 88 to 351 s each on 16 vCPUs (AMD EPYC).", "r²SCAN bands of a bulk crystal, in VASP (8 atoms): 718 s on 32 vCPUs (AMD EPYC).", "PBEsol relaxation of a bulk crystal, in VASP, which ended unfinished (8 atoms): 273 s on 16 vCPUs (AMD EPYC).", "PBEsol relaxation of a bulk crystal, in VASP (8 atoms): 122 s on 16 vCPUs (AMD EPYC).", "PBEsol bands of a bulk crystal, in VASP (8 atoms): 364 s on 32 vCPUs (AMD EPYC).", "RPBE relaxation of a bulk crystal, in VASP, which ended unfinished (8 atoms): 314 s on 16 vCPUs (AMD EPYC).", "RPBE relaxation of a bulk crystal, in VASP (8 atoms): 87 s on 16 vCPUs (AMD EPYC).", "RPBE bands of a bulk crystal, in VASP (8 atoms): 421 s on 32 vCPUs (AMD EPYC).", "PBEsol relaxation of a film, in VASP, 10 runs (20 to 21 atoms): 131 to 1,650 s each on 16 vCPUs (AMD EPYC, Intel Xeon).", "r²SCAN relaxation of a film, in VASP, 3 runs (20 to 21 atoms): 1,278 to 1,759 s each on 16 vCPUs (AMD EPYC, Intel Xeon).", "r²SCAN single point of a film, in VASP, 7 runs (20 to 21 atoms): 683 to 3,662 s each on 16 vCPUs (AMD EPYC, Intel Xeon).", "r²SCAN bands of a film, in VASP, 2 runs (20 to 21 atoms): 2,119 to 2,896 s each on 16 vCPUs (AMD EPYC).", "r²SCAN single point of a bulk crystal, in VASP (8 atoms): 217 s on 16 vCPUs (Intel Xeon).", "PBEsol bands of a film, in VASP, 2 runs (20 to 21 atoms): 1,189 to 1,221 s each on 16 vCPUs (AMD EPYC).", "PBEsol single point of a bulk crystal, in VASP (8 atoms): 86 s on 16 vCPUs (Intel Xeon).", "RPBE bands of a film, in VASP, 2 runs (20 to 21 atoms): 861 to 1,201 s each on 16 vCPUs (AMD EPYC, Intel Xeon).", "RPBE single point of a bulk crystal, in VASP (8 atoms): 93 s on 16 vCPUs (Intel Xeon).", "PBEsol relaxation of a film, in VASP, which ended unfinished, 2 runs (21 atoms): 3,036 to 4,885 s each on 16 vCPUs (AMD EPYC, Intel Xeon).", "r²SCAN relaxation of a molecule, in VASP, 2 runs (2 atoms): 26 to 31 s each on 16 vCPUs (AMD EPYC).", "r²SCAN single point of a molecule, in VASP (2 atoms): 12 s on 16 vCPUs (AMD EPYC).", "PBEsol single point of a film, in VASP (20 atoms): 367 s on 16 vCPUs (Intel Xeon).", "PBEsol relaxation of a molecule, in VASP, 2 runs (2 atoms): 6 to 11 s each on 16 vCPUs (AMD EPYC, Intel Xeon).", "PBEsol single point of a molecule, in VASP (2 atoms): 7 s on 16 vCPUs (AMD EPYC).", "RPBE single point of a film, in VASP (20 atoms): 527 s on 16 vCPUs (AMD EPYC).", "RPBE relaxation of a molecule, in VASP, 2 runs (2 atoms): 6 to 25 s each on 16 vCPUs (AMD EPYC).", "RPBE single point of a molecule, in VASP (2 atoms): 8 s on 16 vCPUs (AMD EPYC)."]}